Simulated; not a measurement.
{"formula": "Ag5BiSe5", "space_group": "C2/m", "property": "optical response and colour of a metal", "method": {"name": "r²SCAN", "program": "dft", "known_error": "In our tests on 21 metals, its reflectance near 633 nm missed the measured one by 4 percentage points in the median, but by 19 to 28 in copper, TiN and AuAl₂, and in an earlier test by 38 in VN."}, "notes": ["The spectrum is that of independent particles, without local fields or spin–orbit coupling. The free electrons' damping isn't calculated, but taken as 0.1 eV. The transitions between bands are smeared by 0.1 eV, and their lifetimes, which would smooth peaks and dips, are left out.", "A reflectance is a flat surface's at normal incidence, and the colour is that of its mirror reflection in daylight. They and ε are means over polarisations. The film is free-standing and has that mean ε, and the sunlight is AM1.5G. The sphere is far smaller than the wavelength, and a value for a range is a mean over photon energy.", "r²SCAN puts the filled d bands of Ag too high, so any transitions from them begin too low, in a true metal by some tenths of an eV.", "The lowest plasmon is taken as the first energy at which ε₁ rises through zero with an ε₂ under 2, or under 5 if that zero is sharp. The strongest peak of energy loss can lie far higher. Over 8 eV ε₁ often grazes zero, so the plasmon can be many eV wide, and another zero could have counted. Its energy hasn't been tested against measurement."], "values": {"unscreened_plasma_energy_of_free_electrons_eV": 3.2, "least_unscreened_plasma_energy_over_polarisations_eV": 2.55, "polarisation_of_plasmon_and_onset": "in the direction in which the crystal conducts best", "lowest_plasmon_eV": 14.78, "interband_onset_eV": null, "reflectance_percent": {"450 nm": 39, "550 nm": 39, "633 nm": 35, "650 nm": 34}, "permittivity_at_633_nm": {"ε1": 8.2, "ε2": 9.5}, "interband_ε2": {"0.5 eV": 33, "0.75 eV": 16, "1 eV": 9.7, "1.25 eV": 9.3, "1.5 eV": 7.4, "2 eV": 10, "3 eV": 13, "5 eV": 7.0}, "colour_CIELAB": {"L*": 68, "a*": 0, "b*": -1, "C*": 1}, "sunlight_absorbed_by_an_opaque_piece_percent": 58, "daylight_through_a_10_nm_film_percent": 39, "width_of_hyperbolic_range_eV": 0.0, "absorption_of_a_small_sphere_in_water_um2_per_um3": {"400 to 700 nm": 12, "700 to 1350 nm": 11}, "mean_interband_ε2_from_800_to_2500_nm": 13}, "structure": {"cell": {"a": 12.384, "b": 5.533, "c": 7.917, "beta": 108.3}, "sites": [["Ag", "2a", 0, 0, 0], ["Ag", "4i", 0.3347, 0, 0.6757], ["Ag", "4i", 0.347, 0, 0.1613], ["Bi", "2c", 0, 0, 0.5], ["Se", "2d", 0, 0.5, 0.5], ["Se", "4i", 0.1591, 0, 0.3031], ["Se", "4i", 0.175, 0, 0.8449]], "relaxed_in": "r²SCAN", "starting_structure": "a calculated one from the Alexandria database"}, "ground_state": {"method": "r²SCAN", "program": "dft", "energy_above_hull_meV_per_atom": 82, "magnetic_order": "none"}, "notes_on_the_results": {"notes": ["The free electrons' plasma energy is 3.20 eV (3.9 along b, 3.0 at 28° from c and 2.5 at 46° from a). The plasmon is given for light polarised in the direction in which the crystal conducts best. That polarisation's ε₁ first rises through zero at 1.07 eV, but with an ε₂ of 12 that is too damped to count as a plasmon. The lowest zero that is sharp, or has little loss, is the plasmon at 14.78 eV.", "Up to 8 eV, the mean ε₂ of the transitions between bands has a local peak of 14 at 3.2 eV. For light polarised in the direction in which the crystal conducts best, the ε₂ of the transitions between bands is already over 1 at 0.3 eV, the lowest energy that is looked at, so no onset is given. A clear window, in which it stays under 1 just above the plasmon, is looked for only where the plasmon lies under 5 eV.", "At 633 nm, by axis, ε is 7.2 + 13i along b, 8.0 + 5.1i nearly perpendicular to the bc plane and 9.4 + 10i at 4° from c. Depending on the polarisation, the reflectance runs from 28 to 41%, a contrast of 14 points by the unrounded values.", "Between 0.5 and 5 eV, a small sphere of it in water absorbs with its most prominent peak at 1.15 eV, where its cross-section for each volume is 13 μm² per μm³ and ε is −3.5 + 7.3i for the polarisation that absorbs most. By 5 eV that cross-section has risen further, to 74. The sphere's plasmon needs ε₁ near −3.5 and a small ε₂.", "From 3.78 eV to 4.42 eV, ε₁ is negative for one polarisation and positive for another, and that is the widest of several such stretches. But to count as hyperbolic it has to be larger in size than ε₂ in both, and no such range is 0.05 eV wide. Within that stretch it comes nearest at 4.24 eV, where ε is −3.1 + 8.8i at 5° from a and 1.2 + 8.3i along b."]}, "run_times": {"this_property": ["r²SCAN single point with independent-particle optics (11 atoms, 240 k-points, 120-point k-mesh for the optics, 169 bands, k·p interpolation between the k-points): 46 s on 16 vCPUs (AMD EPYC)."]}}